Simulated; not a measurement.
{"formula": "CuZn4", "space_group": "Cm", "property": "Bader charges", "method": {"name": "r²SCAN, with Bader's analysis of the density", "program": "our DFT code", "known_error": "In our tests on over 100 crystals, our DFT code's and VASP's mean charges of an element differed by 0.01 e in the median, and by about 0.3 e at most, in perchlorates, where our DFT code's match a calculation with all the electrons."}, "notes": ["Sites are numbered by element in the order of the structure's list, and are given only where an element's atoms differ by 0.05 e or more.", "A Bader charge is not an oxidation state: in a salt it's usually smaller, and in an alloy it also counts how the atoms share the space.", "Our own script averages the atoms' charges, and gives any maximum of the density on a bond between two like atoms of a non-metal or metalloid to those atoms.", "Electrons between the atoms, as in an electride, count as an atom's unless the density has a maximum there.", "The remaining notes are on the crystal's structure and ground state.", "Another structure of this formula, one from Alexandria in space group I4/m, lies 6 meV per atom below the crystal."], "values": {"mean_charges_e": {"Cu": -0.25, "Zn": 0.06}, "charges_of_unlike_sites_e": {"Zn1": 0.02, "Zn2": 0.05, "Zn3": 0.03, "Zn4": 0.15}, "mean_basin_volumes_Å3": {"Cu": 14.1, "Zn": 14.4}}, "structure": {"cell": {"a": 8.58, "b": 4.08, "c": 5.021, "beta": 125.15}, "sites": [["Cu", "2a", 0, 0, 0], ["Zn", "2a", 0.0308, 0, 0.5249], ["Zn", "2a", 0.3269, 0, 0.1007], ["Zn", "2a", 0.3811, 0, 0.6542], ["Zn", "2a", 0.6789, 0, 0.33]], "relaxed_in": "r²SCAN", "starting_structure": "a calculated one from the Alexandria database"}, "ground_state": {"method": "r²SCAN", "program": "our DFT code", "energy_above_hull_meV_per_atom": 52, "magnetic_order": "none"}, "run_times": {"this_property": ["Our DFT code, r²SCAN single point with Bader charges (5 atoms, 1,152 k-points): 42 s on 4 vCPUs (Intel Xeon)."]}}